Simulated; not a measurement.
{"formula": "Ir3AuBi8", "space_group": "R-3", "property": "electric field gradients and quadrupole couplings", "method": {"name": "r²SCAN+rVV10", "program": "dft", "known_error": "These runs use's own PAW data, which differ from the ground state's."}, "notes": ["Spin–orbit coupling is left out, which can move the gradients at and beside Ir, Au and Bi. In our tests it moved some heavy elements' by next to nothing, and Bi's in Bi₂Se₃ by over half."], "caution": "Some of these results are doubtful; see the notes after them.", "values": {"sites": {"Ir": {"Vzz_1e21_V_per_m2": -5.95, "asymmetry": 0.99, "isotope": "191Ir", "quadrupole_coupling_size_MHz": 117, "highest_NQR_line_MHz": 67.5}, "Au": {"Vzz_1e21_V_per_m2": 15.2, "asymmetry": 0.0, "isotope": "197Au", "quadrupole_coupling_size_MHz": 201, "highest_NQR_line_MHz": 101}, "Bi1": {"Vzz_1e21_V_per_m2": 17.5, "asymmetry": 0.0, "Vzz_axis": "along c (towards a neighbouring Bi)", "isotope": "209Bi", "quadrupole_coupling_size_MHz": 178, "highest_NQR_line_MHz": 29.7}, "Bi2": {"Vzz_1e21_V_per_m2": 45.1, "asymmetry": 0.86, "Vzz_axis": "at 76° to its shortest bond (to Ir)", "isotope": "209Bi", "quadrupole_coupling_size_MHz": 460, "highest_NQR_line_MHz": 71.9}}}, "structure": {"cell": {"a": 9.615, "c": 11.393}, "sites": [["Ir", "9d", 0.5, 0, 0.5], ["Au", "3b", 0, 0, 0.5], ["Bi", "6c", 0, 0, 0.1318], ["Bi", "18f", 0.005, 0.2665, 0.6266]], "relaxed_in": "r²SCAN+rVV10", "starting_structure": "a calculated one, made by putting other elements into a structure from the Materials Project or the Crystallography Open Database and relaxing it with the learned potential PET-OMat"}, "ground_state": {"method": "r²SCAN+rVV10", "program": "dft", "energy_above_hull_meV_per_atom": 58, "magnetic_order": "none"}, "notes_on_the_results": {"notes": ["The gradients are for atoms at rest. Vzz is the tensor's principal value of largest size. A coupling is the size of eQVzz/h, for the isotope's tabulated quadrupole moment Q (Stone, IAEA, INDC(NDS)-0833, 2021, and for Bi arXiv:2503.19488). A site's number counts its element's sites in the structure's order.", "At Bi1, a coarser mesh of k-points changes the gradient by 6%.", "By Löwdin's projections in the DFT code, Bi1's p orbital along the axis of Vzz holds 0.98 electrons, and the two across it 1.10 each on average; Bi2's p orbital along the axis of Vzz holds 0.98 electrons, and the two across it 1.09 each on average. These counts move charge from anions to cations, so they compare only between sites with like neighbours, and to about 0.03 electron. In our tests an imbalance of under 0.2 electron followed the gradient poorly.", "The gradient at Au is less sure than the known error says. Those of linear gold(I) were 11 to 38% too small, and those of square-planar gold(III) up to 1.9 mm/s off, most of all where the measured one is near zero.", "The gradient at Ir is less sure than the known error says.", "At Ir and Au, a coarser mesh of k-points may change the gradient by up to a quarter, or by 0.04 × 10²¹ V/m² where it is small.", "Where the asymmetry is near 1, Vzz's sign and axis say little."]}, "run_times": {"this_property": ["r²SCAN+rVV10 single point with electric field gradients (12 atoms, 648 k-points): 89 s on 4 vCPUs (Intel Xeon).", "r²SCAN+rVV10 single point with electric field gradients on a coarser k-mesh as a check (12 atoms, 275 k-points): 50 s on 4 vCPUs (Intel Xeon).", "r²SCAN+rVV10 single point (12 atoms, 275 k-points): 17 s on 16 vCPUs (AMD EPYC).", "Together these used 14 vCPU-minutes."]}}